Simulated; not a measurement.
{"series": "Guests making the same hops into vacancies of amorphous TaN, in which only the guest changes", "guest": "La", "host": "amorphous TaN", "what": "One La atom on a site of Ta, hopping into a vacancy of that site's element beside it. A real glass needn't diffuse by vacancies, which can close up, above all when it's warm.", "method": "Plane-wave PAW DFT in our DFT code, in neutral cells at the host's own lattice, with a Gaussian smearing of 0.1 eV and no vibrational terms. r²SCAN relaxed the atoms to about 0.025 eV/Å, and ran climbing-image elastic bands to 0.06, at the one k-point (¼, ¼, ¼) and without the program's default test that a top has only one unstable direction. Its energies are single points with a search for lower electronic states, on a shifted 2×2×2 mesh, with a smooth cutoff centred on 510 eV, and are extrapolated to no smearing. PBEsol and RPBE have the same structures, scaled to the host's volume in that functional, with no relaxation or search of their own, so a very low barrier can come out negative. They start from r²SCAN's state, or for a foreign guest from V to Ni afresh, with a moment on it.", "search": "The learned potential PET-MAD-S 1.6 tried 24 random vacancies, each with up to three of its nearest like atoms. 23 stayed open at both ends of a hop with a barrier, and each took its easiest such hop. r²SCAN ran 12 of them for the host's own atom, and these are among those that it confirmed. So they aren't a fair sample of all its sites, and probably favour that atom over a guest. A guest starts from that atom's band. The potential also relaxed three bowed paths for it, and r²SCAN ran the lowest that went another way, if that was about as low. Other neighbours' hops, and the vacancy's way back round the guest, weren't tried.", "definitions": "The substitution energy is that of exchanging a host atom for the guest, with both elements as reservoirs. It and the binding count from any lower state to which the host relaxed once its atom was put back (host_settled_by_eV). A vacancy's formation energy is against its own element too. The binding is positive where the guest makes the vacancy cheaper to form. The barrier is the path's top over its start. The activation over the host's own atom is the guest's barrier, less that atom's on the same hop and less the binding. An element's reference is its crystal, relaxed in each functional: double hexagonal close-packed La; body-centred cubic Ta. A rate is (kT/h) exp(−barrier/kT), with that prefactor assumed, for a guest that is already at the start. It ignores the hop back, and so is no rate of diffusion. Neighbours lie within 0.45 Å of the sum of the two covalent radii. Charges and volumes are Bader's, and are null where the program warned of unstable basins at or beside the guest, and for Be, whose charges proved erratic. Moments are Hirshfeld's, and in a host that is otherwise no magnet a small one on the cell alone may be an artefact. atoms_near lists those within 3.6 Å of the guest, by their x, y and z from it in Å. band is at the one k-point, and gives each image's distance of the guest from its start in Å, and its energy in eV. Of the other bands, an unfinished one was usually stopped as too high, so its top is no saddle, and one to no well ends under 0.05 eV below its top. band's_warnings are the program's own codes. estimated_change_at_a_relaxed_volume_eV comes from the pressures and the bulk modulus, and isn't included in any value.", "lab_check": "This sort of host hasn't been checked. In metallic glasses, changes between guests in the main method's mean activation over the host's own atom missed those in measured activation energies of diffusion by 105% of their size.", "known_errors": "Sites differ, and one guest's barriers in one host scatter by a median 60% of their mean. A missed path leaves a barrier too high. Twice as many bowed paths from another seed moved 48 barriers by a mean of 0.000 eV (0.0% of their mean size). Going from the one k-point to the mesh moved 1309 barriers of voids and vacancies by a mean of 0.05 eV (5% of their mean size), and a 3×3×3 mesh then moved 16 voids' barriers by a mean of 0.02 eV (1% of their mean size). VASP's r²SCAN, on the same structures, differed from 23 barriers by a mean of 0.005 eV (0.5% of their mean size). The test of a top's order left 13 voids' barriers unchanged, 12 of them in metallic glasses. Three more, in trial cells of nitrides, gave no comparison, as the repeat found a lower start. No larger cell was tried.", "the_host": {"cells": "3 periodic cells with no surface, chosen from four or five for a low energy and no strong Bragg peak, though so small a cell can be partly ordered or demixed. Learned potentials quenched them from the melt (NEP89, under 1 GPa, at about 600 K/ps; PET-MAD-S 1.6 at about 300 K/ps), with springs to keep hot anions from pairing. The learned PET-MAD-S 1.6 annealed each briefly and kept whichever of 430 or more local disturbances, swaps of unlike atoms among them, lowered it, and r²SCAN relaxed it to about zero stress. Such a glass can still settle further, and a deposited film can be more porous, less pure or crystalline.", "atoms_in_a_cell": {"N": 56, "Ta": 56}, "in_r²SCAN_without_spin": {"density_g_cm3": 13.41, "one_cell's_rough_bulk_modulus_GPa": 250, "states_at_the_Fermi_level_per_eV_and_atom": 0.26, "mean_Bader_charges_e": {"N": -1.7, "Ta": 1.7}}}, "over_the_hops": {"on_Ta_sites": {"substitution_energy_eV": {"count": 4, "mean": {"r²SCAN": 1.07, "PBEsol": 1.05, "RPBE": 0.87}, "r²SCAN's_range": [0.78, 1.42], "r²SCAN's_standard_error": 0.16, "methods'_agreement_beyond_0.05_eV": {"on_each_member's_sign": {"agree": 4, "disagree": 0}, "on_each_pair's_order": {"agree": 5, "disagree": 0, "too_close_to_tell": 1}}}, "activation_over_the_host's_own_atom_eV": {"count": 2, "mean": {"r²SCAN": -3.4, "PBEsol": -3.26, "RPBE": -3.04}, "r²SCAN's_range": [-4.02, -2.78], "r²SCAN's_standard_error": 0.62, "methods'_agreement_beyond_0.05_eV": {"on_each_member's_sign": {"agree": 2, "disagree": 0}, "on_each_pair's_order": {"agree": 1, "disagree": 0}}}}}, "hops": [{"hop": 1, "cell": 1, "between_sites_of": "Ta", "no_barrier": "From both sites the guest relaxed to within 1 Å of one place, so it makes no hop between them.", "no_binding": "The guest's places with and without the vacancy are 2.3 Å apart, so the difference between two sites would count as binding.", "doubts": ["At the start, the guest lies over 1 Å from its place in the hop of the host's own atom."], "substitution_energy_eV": {"r²SCAN": 1.42, "PBEsol": 1.46, "RPBE": 1.22}, "barrier_of_the_host's_own_atom_eV": {"r²SCAN": 1.26, "PBEsol": 1.33, "RPBE": 1.25}, "vacancy's_formation_energy_with_no_guest_eV": {"r²SCAN": 1.42, "PBEsol": 1.67, "RPBE": 1.04}, "in_r²SCAN": {"with_no_vacancy": {"distance_from_the_site_Å": 0.2, "neighbours": {"N": {"count": 6, "shortest_Å": 2.31, "mean_Å": 2.47}, "Ta": {"count": 13, "shortest_Å": 2.95, "mean_Å": 3.37}}, "charge_e": 1.38, "volume_Å³": 16.7, "moment_μB": 0.0}, "at_the_start": {"neighbours": {"N": {"count": 7, "shortest_Å": 2.37, "mean_Å": 2.71}, "Ta": {"count": 12, "shortest_Å": 3.04, "mean_Å": 3.55}}, "charge_e": 1.67, "volume_Å³": 19.8, "moment_μB": 0.0, "atoms_near": "N -1.19 -2.04 0.15; N 0.89 -1.71 -1.50; N 2.35 0.38 -0.97; N -0.50 0.65 2.58; N -0.42 2.65 0.59; Ta 1.10 2.01 2.00; N 2.35 0.16 1.95; N -1.45 -0.33 -2.72; Ta 1.61 2.47 -1.22; N 1.72 -2.66 0.96; Ta -2.41 -1.75 -1.48; Ta 0.27 -3.31 -0.38; Ta 2.73 -1.78 -0.81; Ta -1.86 2.84 -0.93"}}}, {"hop": 2, "cell": 2, "between_sites_of": "Ta", "no_binding": "The guest's places with and without the vacancy are 1.1 Å apart, so the difference between two sites might count as binding.", "doubts": ["At the start, the guest lies over 1 Å from its place in the hop of the host's own atom."], "substitution_energy_eV": {"r²SCAN": 1.26, "PBEsol": 1.23, "RPBE": 1.04}, "barrier_of_the_host's_own_atom_eV": {"r²SCAN": 1.63, "RPBE": 1.68}, "vacancy's_formation_energy_with_no_guest_eV": {"r²SCAN": 2.39, "PBEsol": 2.97, "RPBE": 1.88}, "in_r²SCAN": {"with_no_vacancy": {"distance_from_the_site_Å": 0.2, "neighbours": {"N": {"count": 6, "shortest_Å": 2.36, "mean_Å": 2.46}, "Ta": {"count": 13, "shortest_Å": 3.02, "mean_Å": 3.46}}, "charge_e": 1.6, "volume_Å³": 17.0, "moment_μB": 0.0}, "at_the_start": {"neighbours": {"N": {"count": 7, "shortest_Å": 2.29, "mean_Å": 2.65}, "Ta": {"count": 14, "shortest_Å": 3.23, "mean_Å": 3.73}}, "charge_e": 1.92, "volume_Å³": 19.0, "moment_μB": 0.0, "atoms_near": "N -1.89 1.12 0.65; N 2.40 -0.30 -0.79; N 1.46 0.85 1.99; N 0.40 2.04 -1.60; N -1.31 -2.11 1.04; N 0.03 -1.86 -2.07; N 1.77 -1.80 1.69; Ta -0.85 -3.02 -0.76; Ta 3.07 -0.19 1.19; Ta 1.97 -1.54 -2.22; N -0.84 0.36 3.32; Ta 2.31 1.49 -2.16; Ta -1.42 3.09 0.81"}, "at_the_top": {"neighbours": {"N": {"count": 7, "shortest_Å": 2.27, "mean_Å": 2.71}, "Ta": {"count": 12, "shortest_Å": 3.19, "mean_Å": 3.73}}, "charge_e": 1.93, "volume_Å³": 19.4, "moment_μB": 0.0, "atoms_near": "N -1.56 1.07 1.26; N 0.73 2.02 -1.06; N 0.35 -2.08 -1.56; N 2.61 -0.36 -0.25; N -1.00 -2.19 1.63; N -2.68 0.15 -1.28; N 1.73 0.81 2.51; Ta -0.53 -3.14 -0.15; Ta 2.29 -1.66 -1.64; N -0.17 0.37 -3.27; Ta 2.64 1.43 -1.61; Ta -3.16 1.47 0.14; Ta -1.10 3.04 1.45"}, "moving_most_across_the_top": "the guest", "at_the_end": {"neighbours": {"N": {"count": 7, "shortest_Å": 2.34, "mean_Å": 2.66}, "Ta": {"count": 12, "shortest_Å": 3.2, "mean_Å": 3.67}}, "charge_e": 1.88, "volume_Å³": 19.2, "moment_μB": 0.0}, "jump_Å": 1.3, "neighbours_left_behind": 9, "other_atoms_that_moved_over_1_Å": [], "band": [[0.0, 0.0], [0.1, 0.01], [0.2, 0.03], [0.4, 0.07], [0.5, 0.11], [0.7, 0.13], [0.8, 0.11], [0.9, 0.08], [1.1, 0.04], [1.2, 0.0], [1.3, -0.01]], "moved_with_spin": false, "rise_in_the_cell's_pressure_from_start_to_top_GPa": -0.12, "estimated_change_at_a_relaxed_volume_eV": {"barrier": 0.01}}, "notes_on_the_results": {"doubts": ["At the end, a host atom lies over 1 Å from its place in the hop of the host's own atom."]}}, {"hop": 3, "cell": 2, "between_sites_of": "Ta", "doubts": ["Some of these results are doubtful; see the notes after them."], "substitution_energy_eV": {"r²SCAN": 0.82, "PBEsol": 0.74, "RPBE": 0.59}, "activation_over_the_host's_own_atom_eV": {"r²SCAN": -2.78, "PBEsol": -2.69, "RPBE": -2.47}, "barrier_of_the_host's_own_atom_eV": {"r²SCAN": 1.21, "PBEsol": 1.28, "RPBE": 1.1}, "vacancy's_formation_energy_with_no_guest_eV": {"r²SCAN": 2.35, "PBEsol": 2.76, "RPBE": 1.87}, "in_r²SCAN": {"with_no_vacancy": {"distance_from_the_site_Å": 0.4, "neighbours": {"N": {"count": 8, "shortest_Å": 2.41, "mean_Å": 2.67}, "Ta": {"count": 11, "shortest_Å": 3.04, "mean_Å": 3.34}}, "charge_e": 1.6, "volume_Å³": 17.4, "moment_μB": 0.0}, "at_the_start": {"neighbours": {"N": {"count": 6, "shortest_Å": 2.29, "mean_Å": 2.57}, "Ta": {"count": 12, "shortest_Å": 3.1, "mean_Å": 3.58}}, "charge_e": 1.76, "volume_Å³": 18.5, "moment_μB": 0.0, "atoms_near": "N 0.39 2.00 -1.04; N 0.24 -2.01 -1.18; N -2.19 0.99 -0.02; N 2.58 -0.59 -0.37; N 0.25 -2.35 1.39; N -1.26 -0.06 2.68; Ta 1.85 -2.48 0.04; Ta -1.18 -2.91 0.11; N 1.43 -0.66 2.85; N -0.91 -0.27 -3.12; Ta -1.40 2.71 -1.19; Ta 2.79 0.18 1.71; Ta -2.16 1.77 1.91; N 1.77 2.01 2.17; Ta 2.05 2.83 0.04; Ta -3.52 -0.49 0.27; Ta 0.29 1.06 3.42"}, "at_the_top": {"neighbours": {"N": {"count": 7, "shortest_Å": 2.29, "mean_Å": 2.69}, "Ta": {"count": 13, "shortest_Å": 3.12, "mean_Å": 3.63}}, "charge_e": 1.76, "volume_Å³": 18.9, "moment_μB": 0.0, "atoms_near": "N 0.36 2.13 -0.77; N 0.26 -2.04 -1.07; N -2.21 0.96 0.10; N 2.58 -0.63 -0.27; N 0.30 -2.46 1.56; N -0.89 -0.31 -2.97; N -1.29 -0.10 2.83; Ta -1.16 -2.89 0.26; Ta 1.86 -2.51 0.16; Ta -1.45 2.73 -1.07; Ta 2.76 0.16 1.81; N 1.39 -0.68 2.94; Ta -2.18 1.73 2.03; Ta 2.07 2.81 0.20; N 1.76 1.98 2.29; Ta -3.52 -0.53 0.39"}, "moving_most_across_the_top": "N, 4.6 Å from the guest", "at_the_end": {"neighbours": {"N": {"count": 6, "shortest_Å": 2.27, "mean_Å": 2.56}, "Ta": {"count": 13, "shortest_Å": 3.24, "mean_Å": 3.6}}, "charge_e": 1.79, "volume_Å³": 18.8, "moment_μB": 0.0}, "jump_Å": 1.32, "neighbours_left_behind": 4, "other_atoms_that_moved_over_1_Å": [], "band": [[0.0, 0.0], [0.1, 0.05], [0.1, 0.18], [0.1, 0.04], [0.2, -0.05], [0.4, -0.11], [0.7, -0.18], [0.9, -0.26], [1.1, -0.33], [1.3, -0.37]], "moved_with_spin": false, "rise_in_the_cell's_pressure_from_start_to_top_GPa": 0.21, "estimated_change_at_a_relaxed_volume_eV": {"barrier": -0.02}}, "notes_on_the_results": {"doubts": ["The motion across the top is chiefly that of other atoms, so the barrier of the hopping atom's own step may differ.", "At the start, a host atom lies over 1 Å from its place in the hop of the host's own atom.", "At the end, a host atom lies over 1 Å from its place in the hop of the host's own atom."]}}, {"hop": 4, "cell": 3, "between_sites_of": "Ta", "doubts": ["Some of these results are doubtful; see the notes after them."], "substitution_energy_eV": {"r²SCAN": 0.78, "PBEsol": 0.78, "RPBE": 0.62}, "activation_over_the_host's_own_atom_eV": {"r²SCAN": -4.02, "PBEsol": -3.83, "RPBE": -3.61}, "barrier_of_the_host's_own_atom_eV": {"r²SCAN": 2.21, "PBEsol": 2.28, "RPBE": 2.02}, "vacancy's_formation_energy_with_no_guest_eV": {"PBEsol": 2.16, "RPBE": 1.32}, "in_r²SCAN": {"with_no_vacancy": {"distance_from_the_site_Å": 0.3, "neighbours": {"N": {"count": 7, "shortest_Å": 2.32, "mean_Å": 2.62}, "Ta": {"count": 13, "shortest_Å": 2.94, "mean_Å": 3.33}}, "charge_e": 1.29, "volume_Å³": 17.5, "moment_μB": 0.0}, "at_the_start": {"neighbours": {"N": {"count": 7, "shortest_Å": 2.43, "mean_Å": 2.66}, "Ta": {"count": 12, "shortest_Å": 3.01, "mean_Å": 3.46}}, "volume_Å³": 18.8, "moment_μB": 0.0, "atoms_near": "N -1.72 0.49 -1.65; N 1.06 -2.26 0.22; N 2.31 0.27 1.07; N -2.07 0.46 1.48; N 0.13 -0.92 2.49; N 1.35 -0.09 -2.34; Ta 2.78 0.72 -0.91; Ta -0.50 0.97 2.85; Ta -3.05 -0.26 -0.32; Ta 1.51 -2.01 -1.80; N -0.55 -2.49 -1.86; N -0.10 2.78 1.81; N 1.96 2.67 -0.48; Ta 1.91 2.26 1.56; Ta -1.92 -1.53 2.38; Ta -1.52 -0.96 -3.03; Ta 3.07 -1.66 0.65"}, "at_the_top": {"neighbours": {"N": {"count": 8, "shortest_Å": 2.4, "mean_Å": 2.71}, "Ta": {"count": 13, "shortest_Å": 2.99, "mean_Å": 3.58}}, "charge_e": 1.75, "volume_Å³": 18.5, "moment_μB": 0.0, "atoms_near": "N -1.72 0.05 -1.67; N -2.05 0.03 1.49; N 2.29 -0.20 1.08; N 1.31 -0.45 -2.18; N 0.17 -1.37 2.47; N 1.05 -2.65 0.20; N -0.03 2.27 1.80; Ta -0.44 0.50 2.91; N 2.00 2.24 -0.46; Ta 2.93 0.33 -0.83; Ta -3.01 -0.73 -0.34; Ta 2.05 1.84 1.61; Ta 1.50 -2.36 -1.76; N -0.51 -2.97 -1.90; Ta -1.87 -1.96 2.35"}, "moving_most_across_the_top": "the guest", "at_the_end": {"neighbours": {"N": {"count": 8, "shortest_Å": 2.4, "mean_Å": 2.64}, "Ta": {"count": 12, "shortest_Å": 3.13, "mean_Å": 3.54}}, "charge_e": 1.81, "volume_Å³": 17.7, "moment_μB": 0.0}, "jump_Å": 1.77, "neighbours_left_behind": 8, "other_atoms_that_moved_over_1_Å": [], "band": [[0.0, 0.0], [0.5, 0.07], [0.9, -0.09], [1.7, -0.92], [1.7, -1.17], [1.7, -1.17], [1.7, -1.43], [1.7, -1.08], [1.7, -1.21], [1.8, -1.22], [1.8, -1.04]], "band's_warnings": ["neb_end_point"], "moved_with_spin": false, "rise_in_the_cell's_pressure_from_start_to_top_GPa": 0.03, "estimated_change_at_a_relaxed_volume_eV": {"barrier": 0.0}}, "notes_on_the_results": {"doubts": ["Between its ends the band dips 0.4 eV below both, so the barrier isn't that of leaving the lowest state on the way."]}}], "run_times": ["r²SCAN relaxations and elastic bands in our DFT code, for a hop into a vacancy, 4 runs (111 atoms): 43 to 79 s each on one H200.", "searches for lower electronic states, and single points in r²SCAN, PBEsol and RPBE, in our DFT code, 5 runs (111 to 112 atoms): 43 to 142 s each on one H200.", "a search for paths on the learned potential PET-MAD-S 1.6, 4 runs (111 atoms): 96 to 1,239 s each on 4 vCPUs (AMD EPYC).", "r²SCAN relaxations and elastic bands in our DFT code, for a hop into a vacancy, 4 runs (111 atoms): 22 to 68 s each on one H100.", "searches for lower electronic states, and single points in r²SCAN, PBEsol and RPBE, in our DFT code, 10 runs (111 to 112 atoms): 44 to 126 s each on one H100.", "r²SCAN relaxations in our DFT code, of a guest on the host's site, 4 runs (112 atoms): 254 to 348 s each on 8 vCPUs (AMD EPYC).", "r²SCAN relaxation of an element's crystal in our DFT code, 2 runs (1 to 4 atoms): 11 to 338 s each on 8 vCPUs (AMD EPYC).", "PBEsol relaxation of an element's crystal in our DFT code, 2 runs (1 to 4 atoms): 8 to 19 s each on 8 vCPUs (AMD EPYC).", "RPBE relaxation of an element's crystal in our DFT code, 2 runs (1 to 4 atoms): 9 to 20 s each on 8 vCPUs (AMD EPYC)."]}